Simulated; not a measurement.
{"material": "P-3m1 Mg(OH)₂(0001) on Im-3m Mo(110)", "what": "A dielectric film's permittivity, and the inverse capacitance of its ideal interface, calculated in r²SCAN+rVV10", "check_against_measurements": "The interface capacitance from this method failed its check against measurements, so it is only an ideal, abrupt interface's and shouldn't be taken for a real device's. On six measured capacitors it did worse than guessing, being about 60 m²/F too low for two of amorphous Al₂O₃, for which sapphire stood in, and from 7 too low to 9 too high for the others. The permittivities were far better than guessing, but also missed the bars that were set beforehand: the static one through a few crystals with soft modes, and the electronic one narrowly.", "cell": {"method": "Both lattices are from r²SCAN+rVV10 in VASP, and the electrode is strained to fit the film. This is the pair's smallest fit, whose faces needn't be those that would grow. The learned potential PET-MAD, with D3's dispersion, relaxed 32 placings and chose the endings and how the two lie. r²SCAN+rVV10 in our DFT code then relaxed the stack to 0.01 eV/Å, within any symmetry that it nearly had, and with the electrode's last 3 Å held where that potential left it. The DFT runs have no spin. It wasn't searched for unstable modes, and nothing tests whether the two would react.", "film": {"bulk_lattice_lengths_A": [3.12, 3.12, 4.574], "atoms": 125, "thickness_between_outer_atoms_A": 22.4, "plane_at_the_interface_before_relaxing": "5 H"}, "electrode": {"bulk_lattice_lengths_A": [3.149, 3.149, 3.149], "atoms": 30, "thickness_between_outer_atoms_A": 8.7, "plane_at_the_interface_before_relaxing": "6 Mo", "strain_in_the_plane": "+1.1% and −0.9%"}, "shortest_distance_across": "2.47 Å, from the electrode's Mo to the film's H"}, "definitions": "The permittivity is along the film's normal. For a film of thickness t, 1/C per area is t/(ε ε₀) plus this one interface's inverse capacitance, and a capacitor's other interface adds its own. t counts from where the film would begin if all its atoms had the density of its middle, and each Å by which that plane is moved into the film adds 11.29/ε m²/F. A negative value only means that the film acts thinner than t. The added oxide thickness is the same quantity in Å of SiO₂. The electrode's imperfect screening is included. A small part of that, the Fermi level's rise within its bands, was worked out from its levels outside the program. Here t counts from 1.80 Å above the electrode's highest atom. Our DFT code's own output counts t from the input's dielectric_boundary, midway between the two sides, and lacks that small part, so it prints another value.", "with_relaxed_ions": {"method": "r²SCAN+rVV10, on 5×4 k-points with 0.15 eV of Gaussian smearing. A charged sheet over the film draws in 3×10¹² electrons per cm², and the values come from a straight line through the potential's change in the film. The ions relax in its field, at 0 K, with the film free along its normal and in shear but clamped in its plane. Constant forces cancel those that the first relaxation left.", "program": "Our DFT code (PAW, 500 eV)", "known_error": "The permittivity was a median of 4% from measurements at room temperature, on 39 crystals, but four of the five measured above 30 came out 18 to 110% too high. The inverse capacitance failed its check, and in trials on about 40 stacks a thicker film, a tighter relaxation or an electrode's finer k-mesh moved it by up to 0.8 m²/F, but for one that then fell into another structure.", "warnings": ["Some of these results are doubtful; see the notes after them."], "errors_from_the_lines_bend_and_any_leak_alone": {"permittivity": 0.02, "inverse_capacitance_m2_per_F": 0.1}, "static_permittivity": 4.16, "inverse_interface_capacitance_m2_per_F": -15.3, "added_oxide_thickness_A": -5.3, "notes_on_the_results": {"warnings": ["Relaxing the ions changes the inverse capacitance by 15 m²/F. So large a step can come from a soft shift of the whole film, which depends on this cell's own bonding."]}}, "with_frozen_ions": {"method": "r²SCAN+rVV10, on 5×4 k-points with 0.15 eV of Gaussian smearing. A charged sheet over the film draws in 3×10¹² electrons per cm², and the values come from a straight line through the potential's change in the film. The ions are frozen.", "program": "Our DFT code (PAW, 500 eV)", "known_error": "The permittivity was 5% too high on average, against 36 measured crystals. This inverse capacitance wasn't compared with measurements. A k-mesh twice as fine moved it by up to 0.3 m²/F on ten electrodes. VASP repeated it within 0.5 on five of the six stacks that had a value in both codes.", "errors_from_the_lines_bend_and_any_leak_alone": {"permittivity": 0.001, "inverse_capacitance_m2_per_F": 0.03}, "electronic_permittivity": 2.56, "inverse_interface_capacitance_m2_per_F": -0.5, "added_oxide_thickness_A": -0.2}, "bulk_crystal": {"method": "The dielectric response of the film's bulk crystal in r²SCAN+rVV10, along the film's normal, at 0 K and in a fixed cell", "program": "our DFT code", "known_error": "Against measurements, the electronic value was 5% too high on average (41 crystals). The static one was a median of 5% off (43), but up to 60% too high where a mode is soft, and over three times too high in rutile.", "pressure_at_this_lattice_GPa": 1.1, "static_permittivity": 4.1, "electronic_permittivity": 2.56}, "structure": {"about": "As relaxed above. The first 125 atoms are the film's.", "cell_in_the_plane_A": [[0.0, 5.404], [-7.799, -2.702]], "symbols": "H O Mg O H H O Mg O H H O Mg O H H O Mg O H H O Mg O H H O Mg O H H O Mg O H H O Mg O H H O Mg O H H O Mg O H H O Mg O H H O Mg O H H O Mg O H H O Mg O H H O Mg O H H O Mg O H H O Mg O H H O Mg O H H O Mg O H H O Mg O H H O Mg O H H O Mg O H H O Mg O H H O Mg O H H O Mg O H Mo Mo Mo Mo Mo Mo Mo Mo Mo Mo Mo Mo Mo Mo Mo Mo Mo Mo Mo Mo Mo Mo Mo Mo Mo Mo Mo Mo Mo Mo", "positions_A": "-4.63 0.83 39.29; -4.64 0.79 38.34; -6.20 -0.12 37.33; -6.20 1.67 36.25; -6.28 1.59 35.30; -4.62 0.91 34.68; -4.63 0.80 33.73; -6.19 -0.11 32.72; -6.20 1.67 31.63; -6.29 1.56 30.68; -4.61 0.94 30.07; -4.63 0.81 29.11; -6.19 -0.11 28.11; -6.20 1.68 27.01; -6.29 1.56 26.06; -4.60 0.95 25.45; -4.63 0.82 24.50; -6.19 -0.10 23.50; -6.20 1.68 22.40; -6.30 1.56 21.45; -4.60 1.01 20.83; -4.63 0.84 19.89; -6.19 -0.08 18.90; -6.21 1.68 17.80; -6.39 1.81 16.85; -1.47 0.79 39.29; -1.51 0.79 38.33; -3.08 -0.12 37.33; -3.07 1.67 36.25; -2.97 1.60 35.30; -1.36 0.81 34.67; -1.50 0.79 33.72; -3.08 -0.11 32.72; -3.06 1.67 31.63; -2.94 1.58 30.68; -1.32 0.82 30.05; -1.50 0.80 29.11; -3.07 -0.11 28.10; -3.06 1.68 27.01; -2.92 1.58 26.07; -1.30 0.82 25.44; -1.49 0.81 24.49; -3.07 -0.10 23.49; -3.06 1.69 22.40; -2.89 1.56 21.46; -1.25 0.81 20.81; -1.48 0.81 19.87; -3.07 -0.09 18.91; -3.03 1.70 17.78; -2.75 1.36 16.91; -3.10 3.44 39.28; -3.08 3.47 38.33; -4.64 2.58 37.27; -4.64 -1.01 36.27; -4.65 -0.92 35.31; -3.17 3.39 34.67; -3.08 3.48 33.71; -4.63 2.59 32.63; -4.64 -1.00 31.65; -4.65 -0.89 30.69; -3.18 3.38 30.05; -3.08 3.48 29.10; -4.63 2.60 28.01; -4.63 -0.99 27.03; -4.65 -0.88 26.08; -3.19 3.38 25.43; -3.08 3.49 24.48; -4.63 2.60 23.39; -4.63 -0.98 22.42; -4.65 -0.86 21.47; -3.22 3.34 20.82; -3.08 3.49 19.87; -4.63 2.61 18.75; -4.63 -0.96 17.84; -4.65 -0.89 16.87; -6.18 -1.97 39.28; -6.19 -1.93 38.33; -7.76 2.58 37.29; -7.75 -1.02 36.26; -7.63 -0.96 35.31; -6.13 -2.02 34.67; -6.19 -1.93 33.71; 0.05 -0.11 32.66; 0.06 1.69 31.64; 0.20 1.77 30.69; -6.13 -2.03 30.05; -6.19 -1.92 29.09; 0.05 -0.11 28.04; 0.06 1.70 27.02; 0.20 1.79 26.08; -6.13 -2.03 25.43; -6.19 -1.92 24.48; 0.05 -0.10 23.42; 0.06 1.71 22.41; -7.58 -0.89 21.46; -6.13 -2.03 20.82; -6.19 -1.90 19.87; 0.05 -0.08 18.78; -7.74 -0.97 17.78; -7.39 -0.73 16.91; -7.80 0.80 39.29; -7.77 0.79 38.33; -1.52 2.58 37.29; -1.52 4.39 36.26; -1.66 4.42 35.31; -0.11 3.54 34.67; 0.03 3.50 33.72; -1.52 2.59 32.67; -1.53 4.39 31.64; -1.69 4.43 30.69; -0.13 3.56 30.06; 0.03 3.51 29.11; -1.51 2.60 28.05; -1.53 4.40 27.02; -1.71 4.43 26.08; -0.14 3.59 25.44; 0.03 3.52 24.49; -1.51 2.60 23.44; -1.53 4.41 22.40; -1.74 4.43 21.47; -0.16 3.62 20.83; 0.04 3.54 19.89; -1.50 2.62 18.83; -1.54 4.41 17.80; -1.88 4.25 16.91; -0.67 4.27 6.00; -7.17 2.47 8.12; -0.67 4.27 10.36; -7.17 2.47 12.59; -0.66 4.27 14.71; -0.67 1.57 6.00; -7.17 -0.23 8.12; -0.67 1.57 10.35; -7.17 -0.23 12.59; -0.67 1.57 14.72; -5.87 3.37 6.00; -4.57 -1.13 8.12; -5.87 3.37 10.35; -4.57 -1.14 12.58; -5.86 -2.03 14.68; -3.27 2.47 6.00; -1.97 3.37 8.12; -3.27 2.47 10.35; -1.96 3.37 12.59; -3.28 2.47 14.72; -5.87 0.67 6.00; -4.57 1.57 8.12; -5.87 0.67 10.35; -4.57 1.57 12.58; -5.86 0.66 14.69; -3.27 -0.23 6.00; -1.97 0.67 8.12; -3.27 -0.23 10.35; -1.97 0.67 12.59; -3.27 -0.23 14.66"}, "run_times": ["structure search with the learned potential PET-MAD and D3 (155 atoms): 458 s on 16 vCPUs (AMD EPYC).", "r²SCAN+rVV10 relaxation of the stack in our DFT code (155 atoms): 424 s on 32 vCPUs (AMD EPYC).", "r²SCAN+rVV10 gating of the stack with frozen ions in our DFT code (155 atoms): 661 s on 16 vCPUs (AMD EPYC).", "r²SCAN+rVV10 gating of the stack with relaxed ions in our DFT code (155 atoms): 1,430 s on 32 vCPUs (AMD EPYC).", "r²SCAN+rVV10 dielectric response of the bulk crystal in our DFT code (5 atoms): 28 s on 16 vCPUs (AMD EPYC)."]}